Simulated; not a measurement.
{"formula": "CoPt2Zn8", "space_group": "Immm", "property": "plasma frequency and Fermi velocity", "method": {"name": "r²SCAN", "program": "The DFT code and BoltzTraP2 26.3.1", "known_error": "In our tests on 28 metals, its plasma frequencies missed the measured ones by 13% in the median and were mostly too high, most of all in the magnets Fe and FeSn, at 1.7 and 2.6 times the measured."}, "notes": ["BoltzTraP2 interpolated the bands from 4172 irreducible k-points. The sums over the Fermi surface are at 300 K, without spin–orbit coupling. The plasma frequency is Drude's, unscreened. All electrons are taken to have one mean free path λ, which isn't calculated. Correlations that make electrons heavier are left out.", "These are the figures of the magnetic order that is given, and can change much with that order.", "The remaining notes are on the crystal's structure and ground state.", "r²SCAN puts the magnetic metals Cr, Fe and Co too low in energy beside many of their compounds, so one that has been made can seem unstable, most of all where that element is among its competing phases.", "r²SCAN can give a metal moments that are too large, or that the real one lacks, and can choose the wrong order."], "structure": {"cell": {"a": 4.144, "b": 6.806, "c": 10.967}, "sites": [["Co", "2a", 0, 0, 0], ["Pt", "4i", 0, 0, 0.288], ["Zn", "4h", 0, 0.19, 0.5], ["Zn", "4j", 0.5, 0, 0.1386], ["Zn", "8l", 0, 0.295, 0.1403]], "relaxed_in": "r²SCAN", "starting_structure": "a calculated one from the Alexandria database"}, "values": {"plasma_frequency_eV": 3.73, "rms_fermi_velocity_1e5_m_per_s": 4.94, "resistivity_times_mean_free_path_1e-16_ohm_m2": 19.9, "lowest_plasma_frequency_eV": 3.33, "highest_plasma_frequency_eV": 3.99, "resistivity_times_mean_free_path_along_best_axis_1e-16_ohm_m2": 18.4, "resistivity_times_mean_free_path_along_worst_axis_1e-16_ohm_m2": 22.7}, "ground_state": {"method": "r²SCAN", "program": "dft", "energy_above_hull_meV_per_atom": 42, "magnetic_order": "antiferromagnetic"}, "notes_on_the_results": {"notes": ["The plasma frequency is 3.99 eV along a, 3.83 along b and 3.33 along c, with a root mean square of 3.73. On their own k-mesh, these sums have 0.31 states per eV and atom at the Fermi level.", "The resistivity times λ is 18.4 × 10⁻¹⁶ Ω m² along a, 19.0 along b and 22.7 along c, with a harmonic mean of 19.9."]}, "run_times": {"this_property": ["r²SCAN single point with band energies, 20 runs (22 atoms, 320 k-points, spin-polarised): from 65 s (bands at 88 k-points) to 2.8 min (bands at 460 k-points) on 16 vCPUs (AMD EPYC), summing to 42 min.", "BoltzTraP2, band interpolation and Boltzmann transport, 4 runs (22 atoms, 16 bands): from 5 s (88 irreducible k-points) to 19 s (1,378 irreducible k-points) on 4 vCPUs (AMD EPYC), summing to 39 s.", "BoltzTraP2, band interpolation and Boltzmann transport (22 atoms, 16 bands, 4,172 irreducible k-points): 47 s on 32 vCPUs (AMD EPYC).", "Together these used 12 vCPU-hours."]}}